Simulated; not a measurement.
{"formula": "Fe6RhPd", "space_group": "Cmmm", "property": "magnetic ground state among collinear orders", "method": {"name": "r²SCAN", "program": "dft", "known_error": "On metals of V to Ni other than oxides and halides in our tests, it told rightly whether a magnet has a net moment or is an antiferromagnet in 82 of 96, made strong magnets' net moments 14% too large on average, and gave moments to 13 of 22 that have no magnetic order. Its competing phases and elements may have used any of our builds. Put on one zero, their energies agreed within 0.13 meV per atom in nine of ten, but about one magnetic run in fifty ended in another state."}, "notes": ["The moments are spins alone, and a site's is that within a sphere whose radius is about 0.4 of its atom's shortest bond.", "A label such as Fe1 counts that element's sites, in the structure's order.", "Moments that are too large can reverse the polarisation's sign, as they do in iron.", "r²SCAN puts the magnetic metals Cr, Fe and Co too low in energy beside many of their compounds, so one that has been made can seem unstable, most of all where that element is among its competing phases.", "In our tests r²SCAN made most magnetic metals' net moments too large, a few by over half. A weak moment can be several times too large, and even a large one may not be real."], "caution": "Some of these results are doubtful; see the notes after them.", "values": {"magnetic_order": "ferromagnetic", "kind_of_order_is_decided_in_this_method": true, "net_moment_μB_per_formula_unit": 18.92, "magnetisation_T": 2.16, "site_moments_μB": {"Fe1": 3.15, "Fe2": 3.15, "Fe3": 2.81, "Rh": 1.0, "Pd": 0.53}, "spin_polarisation_at_fermi_level_percent": -57, "list_of_orders": [{"order": "parallel spins", "energy_meV_per_magnetic_atom": 0}, {"order": "spins opposed in none of the Fe2–Fe3 pairs at 2.54 Å, half of the Fe1–Fe3 pairs at 2.55 Å and none of the Fe1–Fe1 pairs at 2.93 Å", "energy_meV_per_magnetic_atom": 185}, {"order": "spins opposed in none of the Fe2–Fe3 pairs at 2.54 Å, half of the Fe1–Fe3 pairs at 2.55 Å and all of the Fe1–Fe1 pairs at 2.93 Å", "energy_meV_per_magnetic_atom": 215}, {"order": "spins opposed in all of the Fe2–Fe3 pairs at 2.54 Å, half of the Fe1–Fe3 pairs at 2.55 Å and none of the Fe1–Fe1 pairs at 2.93 Å", "energy_meV_per_magnetic_atom": 284}]}, "structure": {"cell": {"a": 5.849, "b": 8.357, "c": 4.177}, "sites": [["Fe", "4e", 0.25, 0.25, 0], ["Fe", "4h", 0.2436, 0, 0.5], ["Fe", "4j", 0, 0.2515, 0.5], ["Rh", "2a", 0, 0, 0], ["Pd", "2b", 0.5, 0, 0]], "relaxed_in": "r²SCAN", "starting_structure": "a calculated one from the Alexandria database"}, "ground_state": {"method": "r²SCAN", "program": "dft", "energy_above_hull_meV_per_atom": 47}, "notes_on_the_results": {"notes": ["By their coarse meshes of k-points, the list's energies can be several meV off.", "The polarisation is averaged over about 0.1 eV, and is negative since it favours the minority spin.", "This is the lowest state found from 21 collinear starts. The list's distances and energies, per Fe, are from rougher runs with fewer k-points, on the structure relaxed from parallel spins. With the two compared states relaxed and with the full k-points, the best other state lies 165 meV per Fe higher. The list leaves out further states, from +255 up.", "The ground state leaves out spin–orbit coupling, which is strong on Rh, and can change or remove the moments, and with them the order and any gap."]}}